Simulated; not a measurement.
{"formula": "FrSn5Cl11", "space_group": "C2/m", "property": "Mössbauer parameters", "of": {"nucleus": "119Sn"}, "method": {"name": "r²SCAN+rVV10", "program": "dft", "known_error": "In our tests its isomer shifts missed 27 measured ones by 0.12 mm/s on average, and its splittings were typically a quarter off, and too large for tin(II)."}, "notes": ["The parameters are for atoms at rest. Velocities are for the γ ray of 23.87 keV. The splitting has the sign of eQVzz, for the excited level's tabulated quadrupole moment Q of −132 mb (Stone, IAEA, INDC(NDS)-0833, 2021). A site's number counts its element's sites in the structure's order.", "The isomer shift is against CaSnO₃ or SnO₂, from the density at the nucleus by a straight line that is fitted to the measured shifts of 27 sites. How well it ranks similar crystals hasn't been tested.", "Spin–orbit coupling is left out, which can move the gradients at and beside Sn. In our tests it moved some heavy elements' by next to nothing, and Bi's in Bi₂Se₃ by over half.", "The remaining notes are on the crystal's structure and ground state.", "Nearly all the compounds of Fr from which the hull is built are copies of like elements' compounds, so a missing competing phase is likelier than usual.", "The gap of a halide in r²SCAN+rVV10 is typically 25 to 35% too narrow, by our tests."], "structure": {"cell": {"a": 11.657, "b": 12.997, "c": 7.095, "beta": 109.25}, "sites": [["Fr", "2a", 0, 0, 0], ["Sn", "2b", 0, 0.5, 0], ["Sn", "8j", 0.1917, 0.1738, 0.7056], ["Cl", "2c", 0, 0, 0.5], ["Cl", "4i", 0.3126, 0, 0.6209], ["Cl", "8j", 0.1123, 0.2338, 0.3015], ["Cl", "8j", 0.1697, 0.3697, 0.8989]], "relaxed_in": "r²SCAN+rVV10", "starting_structure": "a guess, made by putting other elements into another crystal's structure, with its cell estimated from like compounds, by learned potentials and a fit to DFT's volumes"}, "values": {"sites": {"Sn1": {"isomer_shift_mm_per_s": 4.35, "quadrupole_splitting_mm_per_s": 0.45, "Vzz_1e21_V_per_m2": -5.04, "asymmetry": 0.66, "Vzz_axis": "at 49° to its shortest bond (to Cl)"}, "Sn2": {"isomer_shift_mm_per_s": 4.06, "quadrupole_splitting_mm_per_s": 0.76, "Vzz_1e21_V_per_m2": -8.78, "asymmetry": 0.55, "Vzz_axis": "towards a neighbouring Cl"}}, "mean_isomer_shift_mm_per_s": 4.12}, "ground_state": {"method": "r²SCAN+rVV10", "program": "dft", "energy_above_hull_meV_per_atom": 61, "magnetic_order": "none"}, "notes_on_the_results": {"notes": ["By Löwdin's projections, Sn1's valence shell holds 1.97 s and 1.26 p electrons, of which the p orbital along the axis of Vzz holds 0.47 electrons, and the two across it 0.39 each on average; Sn2's valence shell holds 1.92 s and 1.38 p electrons, of which the p orbital along the axis of Vzz holds 0.51 electrons, and the two across it 0.44 each on average. These counts move charge from anions to cations, so they compare only between sites with like neighbours, and to about 0.03 electron. In our tests an imbalance of under 0.2 electron followed the gradient poorly. In a few test crystals an s electron was worth about +3.6 mm/s of shift, and a p electron −0.4."]}, "run_times": {"this_property": ["r²SCAN+rVV10 single point with electric field gradients (17 atoms, 90 k-points): 24 s on 16 vCPUs (Intel Xeon).", "r²SCAN+rVV10 single point (17 atoms, 90 k-points): 31 s on 16 vCPUs (Intel Xeon).", "Together these used 15 vCPU-minutes."]}}